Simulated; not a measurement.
{"formula": "VFeCoSi", "space_group": "F-43m", "property": "Bader charges", "method": {"name": "r²SCAN, with Bader's analysis of the density", "program": "our DFT code", "known_error": "In our tests on over 100 crystals, our DFT code's and VASP's mean charges of an element differed by 0.01 e in the median, and by about 0.3 e at most, in perchlorates, where our DFT code's match a calculation with all the electrons."}, "notes": ["A Bader charge is not an oxidation state: in a salt it's usually smaller, and in an alloy it also counts how the atoms share the space.", "Our own script averages the atoms' charges, and gives any maximum of the density on a bond between two like atoms of a non-metal or metalloid to those atoms.", "Electrons between the atoms, as in an electride, count as an atom's unless the density has a maximum there.", "The remaining notes are on the crystal's structure and ground state.", "r²SCAN puts the magnetic metals Cr, Fe and Co too low in energy beside many of their compounds, so one that has been made can seem unstable, most of all where that element is among its competing phases.", "r²SCAN can give a metal moments that are too large, or that the real one lacks, and can choose the wrong order."], "structure": {"cell": {"a": 5.616}, "sites": [["V", "4a", 0, 0, 0], ["Fe", "4c", 0.25, 0.25, 0.25], ["Co", "4d", 0.75, 0.75, 0.75], ["Si", "4b", 0.5, 0.5, 0.5]], "relaxed_in": "r²SCAN", "starting_structure": "a calculated one from the Materials Project"}, "values": {"mean_charges_e": {"V": 1.07, "Fe": -0.47, "Co": -0.43, "Si": -0.17}, "mean_basin_volumes_Å3": {"V": 8.9, "Fe": 11.6, "Co": 11.3, "Si": 12.4}}, "ground_state": {"method": "r²SCAN", "program": "our DFT code", "energy_above_hull_meV_per_atom": 33, "magnetic_order": "ferromagnetic"}, "run_times": {"this_property": ["Our DFT code, r²SCAN single point with Bader charges (4 atoms, 6,912 k-points, spin-polarised): 1.8 min on 4 vCPUs (Intel Xeon)."]}}